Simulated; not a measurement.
{"material": "amorphous Ga₂₁Se₇₉", "nominal_atomic_percent": {"Ga": 21.0, "Se": 79.0}, "how_its_cells_were_made": "A learned potential (a NEP) cooled 6 melts of about 100 atoms (starting temperature 1200 K) at 0.7 K/ps, under 0.3 GPa, and another, PET-MAD, annealed them. VASP, in r²SCAN+rVV10 without spin, then relaxed each glass's atoms and volume at 0 K. The melts were cooled under a load, which was chosen to bring six trial glasses near their measured densities. So fast a quench leaves more disorder than a real glass has, and the composition may really crystallise or unmix.", "cell": "Number 4 of 6. One cell's values scatter about the glass's.", "atoms_in_the_cell": {"Ga": 20, "Se": 77}, "structure": {"method": "A learned potential's quench, last relaxed in r²SCAN+rVV10 by our DFT code.", "cubic_cell_side_angstrom": 14.12, "positions_angstrom": {"Ga": [[3.57, 10.65, 9.94], [11.84, 0.68, 12.82], [5.38, 4.37, 6.48], [10.52, 10.59, 9.8], [13.97, 0.65, 1.5], [4.57, 7.79, 12.36], [8.65, 12.63, 12.27], [10.02, 0.55, 9.67], [1.53, 9.69, 12.8], [6.76, 12.58, 1.16], [8.63, 4.41, 5.93], [1.89, 7.25, 10.79], [10.8, 12.54, 1.66], [7.94, 10.56, 3.27], [8.35, 0.59, 6.69], [3.99, 11.0, 1.63], [0.25, 11.28, 1.72], [12.11, 10.95, 12.69], [7.53, 2.05, 4.04], [4.86, 7.6, 8.1]], "Se": [[3.11, 5.34, 2.03], [10.52, 5.32, 11.32], [7.82, 0.96, 8.94], [2.74, 13.56, 7.99], [6.44, 0.36, 5.31], [2.11, 10.1, 2.7], [6.25, 10.14, 1.33], [7.8, 7.69, 10.61], [13.64, 9.69, 14.11], [13.62, 6.16, 1.47], [2.3, 7.44, 13.22], [4.11, 6.36, 6.22], [2.35, 1.94, 13.06], [9.63, 2.3, 5.39], [1.41, 11.22, 5.66], [1.53, 5.56, 7.96], [8.19, 7.58, 5.25], [11.97, 9.69, 5.87], [0.45, 2.22, 7.11], [1.29, 6.67, 2.8], [7.31, 4.8, 8.11], [5.0, 10.18, 11.98], [12.86, 2.85, 12.52], [6.56, 13.39, 13.1], [13.02, 12.97, 11.6], [8.01, 7.34, 2.9], [7.55, 3.75, 0.72], [0.67, 12.61, 7.42], [2.82, 3.08, 3.89], [12.2, 7.34, 8.68], [10.03, 11.31, 13.84], [7.87, 1.64, 1.7], [9.33, 11.13, 6.01], [12.56, 4.32, 2.6], [7.15, 10.8, 7.01], [10.41, 5.24, 2.53], [8.15, 5.6, 11.43], [4.64, 2.3, 7.39], [3.32, 11.37, 13.28], [0.42, 5.55, 10.14], [11.77, 9.22, 11.21], [11.55, 0.7, 1.1], [10.09, 6.24, 5.68], [4.59, 2.49, 2.34], [5.05, 2.76, 11.04], [14.01, 1.02, 3.82], [3.21, 12.98, 10.21], [4.81, 13.1, 2.58], [0.88, 13.08, 0.23], [6.19, 10.26, 4.87], [8.3, 11.24, 10.33], [11.69, 12.79, 9.43], [6.7, 4.35, 4.4], [0.42, 2.79, 0.05], [8.62, 12.86, 2.78], [0.03, 4.47, 6.55], [3.73, 0.69, 1.19], [4.82, 6.98, 1.77], [11.01, 5.37, 9.03], [9.61, 0.81, 12.04], [10.6, 8.94, 7.83], [5.98, 6.61, 13.87], [4.35, 9.9, 7.83], [3.88, 3.81, 12.69], [13.52, 2.06, 9.19], [3.55, 3.32, 9.21], [1.47, 9.04, 6.49], [1.35, 9.62, 10.36], [12.39, 11.48, 3.06], [7.38, 7.2, 8.11], [9.59, 9.02, 2.49], [11.26, 2.22, 8.54], [10.3, 13.16, 6.66], [9.72, 4.51, 0.36], [4.2, 6.61, 10.24], [13.58, 8.16, 5.46], [2.12, 0.91, 4.5]]}}, "density": {"method": "The volume that VASP's r²SCAN+rVV10 gave after the learned potential's quench.", "known_error": "It was about 4% under the measured density in 32 chalcogenide glasses and films.", "g_per_cm3": 4.41}, "thermal_conductivity": {"method": "Calculated by the harmonic theory of Allen and Feldman, in r²SCAN+rVV10 without spin, by our plane-wave PAW DFT code. That relaxed the cell's atoms again at its volume, to 0.003 eV/Å, and found its force constants by perturbation theory, at 420 eV and Γ. They were interpolated to 4×4×4 wavevectors, with the long-ranged forces of the Born charges. A mode's diffusivity sums its couplings to the others by the heat flux, and we gave that sum's delta function a Gaussian's standard deviation of 0.4 meV, which is four spacings of the lower half of the modes. The modes have Bose–Einstein statistics, and the structure is frozen at every temperature. Anharmonicity, the long free paths of sound waves, any electrons' heat and a film's interfaces are left out.", "known_error": "It usually reads low, and it failed its check on changes. For about 35 chalcogenide glasses and films at room temperature, it gave a median of about 0.75 of the measured value, and 0.6 to 1.15 for eight in ten. Most bulk selenides read about 0.7, as did Ge₂Sb₂Te₅, the best-measured film, while one laboratory's films and two Te-rich glasses mostly read high. It followed the changes among bulk Ge–Ga–Se glasses, but among like tellurides it did worse than assuming none. Other temperatures are unchecked, and many such glasses soften or crystallise below 600 K.", "at_300_k_w_per_m_k": 0.144, "along_x_y_and_z_at_300_k_w_per_m_k": [0.151, 0.14, 0.139], "by_temperature_w_per_m_k": {"100 K": 0.129, "150 K": 0.137, "200 K": 0.141, "250 K": 0.143, "300 K": 0.144, "400 K": 0.145, "500 K": 0.145, "600 K": 0.145}}, "dielectric_response": {"method": "Perturbation theory in r²SCAN+rVV10 by our DFT code, on one shifted k-point, with the ions' part from the harmonic modes at Γ. One soft mode can dominate that part in a cell.", "known_error": "These weren't checked against measurements, and defect levels in a quenched cell's gap can inflate them. In 99 chalcogenide cells the electronic constant was a median 6% above that of a method in VASP, and the static one 9%. In this cell, the program warned that the k-points may be too few for this response.", "electronic_dielectric_constant": 7.44, "static_dielectric_constant": 12.5, "mean_born_charges_e": {"Ga": 2.39, "Se": -0.62}}, "run_times": ["r²SCAN+rVV10 relaxation, perturbation theory with a field and Allen–Feldman sums in our DFT code (97 atoms): 3,494 s on 16 vCPUs (AMD EPYC)."]}